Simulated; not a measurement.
{"formula": "AmVSi2O7", "space_group": "C2", "property": "band gap", "method": {"name": "HSE06, without phonons or spin–orbit coupling", "program": "our DFT code", "known_error": "We have no test on such magnets, and in our tests on four magnetic dioxides of actinides HSE06 missed the measured gap by 0.3 eV on average."}, "notes": ["The least direct gap is taken within one spin.", "With americium this gap may depend on the code: in our one test, of its diiodide, VASP's was 0.4 eV narrower than our DFT code's.", "HSE06's band edges were sought on its k-mesh, at points where the ground state's bands lie at or near their edges, and where its own levels pointed to a narrower gap. So a place that symmetry doesn't fix is usually taken from those bands, and is only rough.", "HSE06 can hold up moments and open a false gap in a compound that is really a metal, as many with one d electron or a mixed valence are.", "Excitations within a partly filled d shell can absorb light far below this gap.", "Spin–orbit coupling, which is left out, splits a partly filled f shell, and may change this gap markedly.", "Coordinates of k are in the reciprocal axes of the conventional cell.", "The remaining notes are on the crystal's structure and ground state.", "Nearly all the compounds of Am from which the hull is built are copies of like elements' compounds, so a missing competing phase is likelier than usual.", "A partly filled 5f shell has several states in r²SCAN, and a calculation can end in one that is up to 0.1 eV per atom above the lowest, with another gap and another ranking of the magnetic orders. In our tests against measurement, r²SCAN bound trivalent americium too weakly, by about 0.8 eV for each Am atom, and tetravalent by 0.4. So it can make americium divalent where it really isn't.", "The ground state's moments on americium are the spins alone, without the orbital moments that spin–orbit coupling brings. In trivalent americium, the usual kind, the orbital moment cancels the spin, so americium may really have no moment.", "r²SCAN puts the filled 5f levels of americium too high and the empty ones too low, so the real gap may be much wider than r²SCAN's, as it was by 1.5 to 2 eV in our tests of three dioxides.", "r²SCAN+U can choose the wrong magnetic order, or give one to a crystal that really has none."], "structure": {"cell": {"a": 6.766, "b": 8.506, "c": 4.642, "beta": 99.7}, "sites": [["Am", "2a", 0, 0, 0], ["V", "2a", 0, 0.6026, 0], ["Si", "4c", 0.2161, 0.2804, 0.4216], ["O", "2b", 0, 0.2137, 0.5], ["O", "4c", 0.1289, 0.7883, 0.2738], ["O", "4c", 0.1896, 0.4429, 0.2382], ["O", "4c", 0.2221, 0.6395, 0.7848]], "relaxed_in": "r²SCAN+U (U = 1 eV on V)", "starting_structure": "a guess, made by putting other elements into another crystal's structure, with its cell estimated from like compounds, by learned potentials and a fit to DFT's volumes"}, "values": {"band_gap_eV": 2.87, "gap_type": "indirect", "valence_top_at": "near k = (0.53, 0, −0.23)", "conduction_bottom_at": "near k = (0.52, 0, 0.17)", "least_direct_gap_eV": 2.96, "least_direct_gap_at": "near k = (0.53, 0, −0.23)", "band_gap_with_spin_orbit_eV": null, "sizes_of_the_largest_moments_within_atomic_spheres_μB": {"Am": 5.39, "V": 1.55}}, "ground_state": {"method": "r²SCAN+U", "program": "our DFT code", "energy_above_hull_meV_per_atom": 45, "band_gap_eV": 0.48, "band_gap_with_spin_orbit_eV": 0.35, "magnetic_order": "ferromagnetic"}, "notes_on_the_results": {"notes": ["Both edges belong to the majority spin.", "HSE06 with spin–orbit coupling isn't set up here for magnets. The change that the coupling makes in r²SCAN+U would leave a gap of 2.74 eV, but what it does to this partly filled shell there needn't hold in HSE06."]}, "run_times": {"this_property": ["Our DFT code, HSE06 single point with band energies, 2 runs (11 atoms, 54 k-points, bands at 7 k-points, spin-polarised): 1.9 to 3.5 min each on 16 vCPUs (Intel Xeon).", "Our DFT code, PBEsol+U single point, 2 runs (11 atoms, 24 k-points, spin-polarised): 38 to 69 s each on 4 vCPUs (Intel Xeon).", "Our DFT code, PBEsol+U search for the lowest filling of the orbitals (11 atoms, 24 k-points, spin-polarised, light settings): 33 s on 4 vCPUs (Intel Xeon).", "Together these used 96 vCPU-minutes."]}}